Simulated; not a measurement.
{"formula": "SrZn(AsO4)(OH)", "space_group": "P2_12_12_1", "property": "band gap", "method": {"name": "HSE06, without phonons or spin–orbit coupling, but for the values that name the coupling", "program": "dft", "known_error": "In our tests on crystals other than halides to which it gave 4 to 6 eV, HSE06 missed 14 measured band gaps by 0.4 eV on average, nearly always too narrow, and 28 edges of absorption by as much, either way."}, "values": {"band_gap_eV": 4.87, "gap_type": "direct", "valence_top_at": "Γ", "conduction_bottom_at": "Γ", "least_direct_gap_eV": 4.87, "band_gap_with_spin_orbit_eV": 4.87}, "structure": {"cell": {"a": 6.035, "b": 7.656, "c": 9.276}, "sites": [["Sr", "4a", 0.0278, 0.1341, 0.1687], ["Zn", "4a", 0.2345, 0.268, 0.5094], ["H", "4a", 0.0144, 0.0031, 0.4917], ["As", "4a", 0.0136, 0.6217, 0.6841], ["O", "4a", 0.005, 0.1115, 0.4365], ["O", "4a", 0.0096, 0.9462, 0.9293], ["O", "4a", 0.0671, 0.7917, 0.5728], ["O", "4a", 0.2288, 0.1457, 0.725], ["O", "4a", 0.2392, 0.6078, 0.7931]], "relaxed_in": "r²SCAN", "starting_structure": "a calculated one from the Materials Project"}, "ground_state": {"method": "r²SCAN", "program": "dft", "energy_above_hull_meV_per_atom": 0, "band_gap_eV": 3.52, "magnetic_order": "none"}, "notes_on_the_results": {"notes": ["Spin–orbit coupling doesn't change the gap in r²SCAN on this structure, and so is taken not to change HSE06's."]}, "run_times": {"this_property": ["HSE06 single point with band energies (36 atoms, 18 k-points, bands at 4 k-points): 55 s on 16 vCPUs (AMD EPYC).", "r²SCAN+SOC single point with band energies (36 atoms, 24 k-points, with a search for the band edges over many further k-points): 3.8 min on 16 vCPUs (AMD EPYC).", "Together these used 76 vCPU-minutes.", "Of these, the runs added for a study of the band edges with spin–orbit coupling (methods run: r²SCAN+SOC) used 61 vCPU-minutes.", "A calculation may also rest on runs that weren't added for it."]}}